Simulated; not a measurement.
{"formula": "EuGe(BO3)2", "space_group": "R-3", "property": "refractive index and optical absorption", "method": {"name": "r²SCAN by independent particles, moved to HSE06's gap, without excitons, local fields, phonons or spin–orbit coupling", "program": "dft", "known_error": "We have no test on magnets, and in our tests on 54 other crystals with direct gaps over 1.2 eV, it missed the refractive index measured below the gap by 3% on average."}, "notes": ["The onsets share the error of HSE06's gap. In our tests on three rock-salt chalcogenides of divalent europium, HSE06's gap was 1 to 1.5 eV narrower than the measured one, and we have no test on its other compounds.", "The remaining notes are on the crystal's structure and ground state.", "r²SCAN can make the volume of a compound of divalent Eu 5% too small.", "r²SCAN puts europium's filled 4f states too high, so the real gap may be much wider than r²SCAN's.", "r²SCAN can choose the wrong magnetic order, or give one to a crystal that really has none."], "caution": "Some of these results are doubtful; see the notes after them.", "values": {"refractive_index_at_long_wavelengths": 1.82, "electronic_permittivity": 3.32, "refractive_index_at_589_nm": 1.91, "refractive_index_at_589_nm_by_polarisation": {"across c": 1.91, "along c": 1.89}, "birefringence_at_long_wavelengths": 0.038, "birefringence_at_589_nm": 0.02, "abbe_number": null, "onset_of_direct_absorption_at_1_per_μm_eV": 2.54, "onset_above_band_gap_eV": 0.11, "onset_of_direct_absorption_at_10_per_μm_eV": 2.87, "direct_absorption_at_589_nm_per_μm": 0, "efficiency_of_an_ideal_solar_cell_0.5_μm_thick_by_direct_absorption_percent": 11.9}, "structure": {"cell": {"a": 4.782, "c": 16.37}, "sites": [["Eu", "3a", 0, 0, 0], ["Ge", "3b", 0, 0, 0.5], ["B", "6c", 0, 0, 0.2298], ["O", "18f", 0.0199, 0.4158, 0.9012]], "relaxed_in": "r²SCAN", "starting_structure": "a calculated one from the Open Quantum Materials Database"}, "ground_state": {"method": "r²SCAN", "program": "dft", "energy_above_hull_meV_per_atom": 46, "magnetic_order": "antiferromagnetic"}, "notes_on_the_results": {"notes": ["Every transition is moved up by 2.03 eV, which makes the least direct gap 2.43 eV, as in HSE06. That is also its band gap.", "The transition across r²SCAN's least direct gap is forbidden or nearly so: its Kane energy 2|p|²/m is under 0.01 eV. No transition at that point up to 3.0 eV higher has a mean Kane energy of 1 eV.", "The polarisations' onsets lie close together: their spread, from where one reaches 1 per μm to where all do, is 0.02 eV.", "Up to 9 eV, the mean ε₂, smoothed by 0.1 eV, has peaks of 1.4 at 3.0 eV and 1.0 at 4.6 eV.", "The mean index rises by 0.1933 from 656 to 486 nm, for an Abbe number of 4.7, which doesn't count, since the crystal absorbs at or near those wavelengths.", "Sunlight (AM1.5G) offers 7.1 mA/cm² above the band gap of 2.43 eV, of which a film 500 nm thick on a mirror, with no reflection at its front, absorbs 6.1. With only the radiative loss of a perfect absorber with that gap, a film's efficiency would be 11.9%. That is as uncertain as the absorption near the edge.", "The shift exceeds the gap that it corrects, so the strength of the absorption near the edge is uncertain. Where that absorption is strong, the index is uncertain too, even at long wavelengths. In a magnet one shift for all transitions is crude, and those within an ion's own shell, which colour many such crystals, are missing. r²SCAN misplaces the f levels of Eu, so the transitions from or to them are unreliable.", "The order of its spins splits polarisations that the given structure makes alike, so the spread of the onsets is unsure, and the birefringence may owe something to that order.", "The remaining notes are on the crystal's structure and ground state.", "Going by its formulas, the lowest mixture of competing phases holds more trivalent Eu than the crystal does. r²SCAN binds that ion too weakly, and so puts the crystal too low against that mixture."]}, "run_times": {"this_property": ["HSE06 single point with band energies (20 atoms, 45 k-points, bands at 8 k-points, spin-polarised): 57 s on 16 vCPUs (Intel Xeon).", "r²SCAN single point with independent-particle optics (20 atoms, 216 k-points, 149 bands, k·p interpolation between the k-points, spin-polarised): 2.3 min on 16 vCPUs (Intel Xeon).", "r²SCAN single point with independent-particle optics (20 atoms, 216 k-points, 1 k-point for the optics, 47 empty bands, spin-polarised): 91 s on 16 vCPUs (Intel Xeon).", "Together these used 77 vCPU-minutes."]}}